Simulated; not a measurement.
{"material": "amorphous N₃₉H₃₁Si₃₀ at 2.412 g/cm³", "nominal_atomic_percent": {"H": 31.0, "N": 39.0, "Si": 30.0}, "how_its_cells_were_made": "Learned potentials (NEPs) cooled 6 melts of about 127 atoms (starting temperature 4000 K) at 8.8 to 35 K/ps, at the stated density. Of several coolings of each, the amorphous one of lowest energy was annealed by the learned potential PET-MAD. The amorphous ones were 1 from NEP89 and 5 from the NEP fitted to PBEsol. VASP, in r²SCAN+rVV10 without spin, then relaxed each glass's atoms at 0 K. Springs hindered gas molecules from forming while it was hot. The density is an input. So fast a quench leaves far more dangling bonds than a real film has, and the composition may really crystallise or unmix.", "cell": "Number 3 of 3. One cell's values scatter about the glass's.", "atoms_in_the_cell": {"H": 39, "N": 49, "Si": 38}, "structure": {"method": "A learned potential's quench, last relaxed in r²SCAN+rVV10 by our DFT code.", "cubic_cell_side_angstrom": 10.727, "positions_angstrom": {"H": [[1.25, 0.92, 6.52], [7.82, 2.82, 1.8], [3.17, 5.09, 0.83], [8.4, 6.39, 0.61], [5.35, 2.59, 2.54], [7.56, 4.59, 10.2], [6.87, 9.79, 1.87], [4.7, 6.66, 9.78], [6.13, 4.32, 8.21], [0.73, 6.2, 2.42], [7.96, 0.01, 6.67], [1.33, 9.67, 3.85], [8.58, 8.87, 3.75], [8.07, 0.59, 0.48], [6.24, 2.15, 0.32], [9.69, 0.13, 4.17], [7.93, 2.73, 7.63], [3.81, 9.63, 8.92], [4.48, 5.49, 2.08], [2.82, 6.92, 3.81], [6.57, 0.58, 3.73], [2.08, 0.53, 0.11], [9.33, 7.96, 5.74], [2.32, 4.22, 4.02], [6.61, 2.21, 5.88], [9.46, 4.14, 1.02], [6.76, 6.46, 8.83], [1.83, 7.39, 5.23], [2.31, 7.98, 9.21], [1.92, 0.36, 8.14], [8.16, 6.86, 8.05], [6.61, 7.61, 10.4], [1.19, 10.68, 1.78], [1.34, 1.76, 3.13], [10.56, 10.13, 7.27], [7.94, 8.82, 8.73], [5.09, 3.86, 10.62], [9.37, 9.21, 2.49], [2.44, 7.56, 1.07]], "N": [[8.29, 6.32, 4.16], [4.25, 9.1, 2.01], [10.58, 6.67, 2.21], [7.1, 3.86, 4.04], [10.63, 0.07, 10.26], [2.04, 7.49, 8.35], [1.75, 1.25, 8.6], [10.14, 6.41, 7.65], [2.84, 9.8, 6.56], [1.74, 3.75, 4.71], [7.1, 0.39, 4.57], [5.46, 5.23, 2.16], [10.5, 7.91, 10.14], [5.99, 7.62, 0.47], [0.02, 2.9, 9.84], [10.61, 5.42, 5.39], [0.28, 9.42, 7.85], [8.54, 9.62, 8.97], [3.82, 6.9, 4.01], [7.18, 7.13, 8.19], [8.05, 6.14, 1.53], [1.02, 4.28, 7.57], [8.24, 4.89, 6.61], [7.02, 8.45, 5.73], [0.79, 1.45, 5.79], [2.31, 9.84, 3.63], [5.57, 10.39, 7.06], [9.68, 4.19, 3.09], [8.3, 4.49, 9.5], [4.43, 4.03, 4.52], [7.08, 1.18, 8.8], [1.07, 7.89, 5.69], [5.63, 10.38, 10.59], [3.2, 5.68, 6.42], [3.3, 3.03, 6.9], [4.41, 1.39, 8.85], [4.67, 7.77, 7.34], [3.44, 1.37, 4.79], [1.8, 8.33, 1.24], [2.75, 3.56, 9.56], [5.77, 2.29, 6.44], [9.79, 1.2, 7.84], [5.96, 5.96, 5.71], [2.96, 0.17, 0.46], [6.26, 7.73, 3.13], [9.89, 9.33, 1.63], [0.42, 5.33, 10.01], [4.81, 9.58, 4.65], [4.16, 5.94, 9.29]], "Si": [[4.38, 5.68, 5.13], [4.33, 2.64, 5.6], [10.05, 4.67, 6.89], [0.27, 6.72, 9.04], [5.74, 1.21, 7.78], [2.61, 9.74, 1.84], [1.79, 1.94, 4.52], [7.57, 4.08, 7.96], [10.58, 3.94, 4.53], [5.72, 9.22, 1.13], [9.77, 4.2, 10.35], [6.44, 6.61, 1.82], [8.7, 1.18, 4.56], [7.43, 5.17, 5.15], [7.6, 7.88, 4.2], [4.16, 0.21, 10.05], [10.38, 6.98, 6.02], [8.36, 0.32, 8.05], [5.6, 3.88, 3.23], [3.32, 10.37, 4.9], [6.26, 7.31, 6.76], [0.12, 1.36, 9.17], [0.12, 8.02, 1.15], [1.16, 4.02, 9.23], [10.34, 0.28, 1.3], [8.39, 3.0, 3.16], [4.27, 9.41, 7.42], [3.85, 4.59, 10.32], [9.19, 5.83, 2.76], [6.84, 0.92, 10.48], [4.69, 8.32, 3.48], [2.22, 4.26, 6.43], [9.97, 2.22, 6.29], [6.25, 9.97, 5.51], [1.56, 8.74, 7.04], [3.53, 6.58, 7.84], [3.05, 2.32, 8.42], [10.16, 9.4, 9.39]]}}, "density": {"method": "It's an input.", "g_per_cm3": 2.41}, "pressure": {"method": "The static pressure at that density, in r²SCAN+rVV10 by our DFT code.", "known_error": "It was within 1.5 GPa of VASP's in 19 films. It depends on the quench, and isn't a prediction of a deposited film's stress.", "gpa": 5.1}, "thermal_conductivity": {"method": "Calculated by the harmonic theory of Allen and Feldman, in r²SCAN+rVV10 without spin, by our plane-wave PAW DFT code. That relaxed the cell's atoms again at its volume, to 0.003 eV/Å, and found its force constants by perturbation theory, at 500 eV and the k-point (¼, ¼, ¼). They were interpolated to 4×4×4 wavevectors, with the long-ranged forces of the Born charges. A mode's diffusivity sums its couplings to the others by the heat flux, and we gave that sum's delta function a Gaussian's standard deviation of 1.8 meV, which is four spacings of the lower half of the modes. The modes have Bose–Einstein statistics, and the structure is frozen at every temperature. Anharmonicity, the long free paths of sound waves, any electrons' heat and a film's interfaces are left out.", "known_error": "It failed its check, and can read far too low. For 17 films of silicon nitride, silicon and carbon at room temperature, it gave a median 0.7 of the measured value, and 0.4 to 1.0 for eight in ten. It told them apart no better than one constant does. Hydrogenated silicon came out at a third of the measured value, and a bulk diamond-like carbon at under a tenth. Three carbon films read 0.8 to 1.5 at room temperature, and 0.4 to 0.9 at 100 K.", "at_300_k_w_per_m_k": 0.882, "along_x_y_and_z_at_300_k_w_per_m_k": [0.9, 0.975, 0.773], "by_temperature_w_per_m_k": {"100 K": 0.36, "150 K": 0.549, "200 K": 0.692, "250 K": 0.799, "300 K": 0.882, "400 K": 0.998, "500 K": 1.07, "600 K": 1.12}}, "dielectric_response": {"method": "Perturbation theory in r²SCAN+rVV10 by our DFT code, on a shifted 2×2×2 mesh, with the ions' part from the harmonic modes at Γ. One soft mode can dominate that part in a cell.", "known_error": "These weren't checked against measurements, and defect levels in a quenched cell's gap can inflate them. In 16 cells the electronic constant was a median 7% above that of a method in VASP, and the static one 11%.", "electronic_dielectric_constant": 3.87, "static_dielectric_constant": 7.36, "mean_born_charges_e": {"H": -0.02, "N": -2.22, "Si": 2.88}}, "notes_on_the_results": {"remarks": ["3 melts gave no relaxation. The relaxation stalled."]}, "run_times": ["r²SCAN+rVV10 relaxation, perturbation theory with a field and Allen–Feldman sums in our DFT code (126 atoms): 775 s on 16 vCPUs (AMD EPYC)."]}